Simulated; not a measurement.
{"formula": "Sr3GaN3", "space_group": "R3m", "property": "refractive index and optical absorption", "method": {"name": "r²SCAN by independent particles, moved to HSE06's gap, without excitons, local fields, phonons or spin–orbit coupling", "program": "dft", "known_error": "In our tests on 54 crystals with direct gaps over 1.2 eV, it missed the refractive index measured below the gap by 3% on average, while Abbe numbers were about a quarter too high, and absorption near the edge was often only half the measured."}, "notes": ["The onsets share the error of HSE06's gap. In our tests on 150 semiconductors to which it gave 1 to 4 eV, HSE06 missed the measured gap by 0.3 eV on average, and was up to about 1 eV too narrow in ionic ones.", "The remaining notes are on the crystal's structure and ground state.", "The gap in r²SCAN is typically 20 to 30% too narrow, by our tests."], "caution": "Some of these results are doubtful; see the notes after them.", "values": {"refractive_index_at_long_wavelengths": 2.29, "electronic_permittivity": 5.24, "refractive_index_at_589_nm": 2.51, "refractive_index_at_589_nm_by_polarisation": {"across c": 2.64, "along c": 2.23}, "birefringence_at_long_wavelengths": 0.253, "birefringence_at_589_nm": 0.411, "abbe_number": null, "onset_of_direct_absorption_at_1_per_μm_eV": 2.27, "onset_above_band_gap_eV": 0.34, "onset_of_direct_absorption_at_10_per_μm_eV": 3.33, "direct_absorption_at_589_nm_per_μm": 0.11, "efficiency_of_an_ideal_solar_cell_0.5_μm_thick_by_direct_absorption_percent": 14.9}, "structure": {"cell": {"a": 10.943, "c": 4.022}, "sites": [["Sr", "9b", 0.1518, 0.8482, 0], ["Ga", "3a", 0, 0, 0.8005], ["N", "9b", 0.2331, 0.7669, 0.5151]], "relaxed_in": "r²SCAN", "starting_structure": "a calculated one from the Alexandria database"}, "ground_state": {"method": "r²SCAN", "program": "dft", "energy_above_hull_meV_per_atom": 112, "magnetic_order": "none"}, "notes_on_the_results": {"notes": ["Every transition is moved up by 0.58 eV, which makes the least direct gap 1.98 eV, as in HSE06. The band gap in HSE06 is 1.93 eV, and without phonons nothing is absorbed between the two.", "The transition across r²SCAN's least direct gap, at Γ, is forbidden or nearly so: its Kane energy 2|p|²/m is under 0.01 eV. The first transition at that point whose mean Kane energy is 1 eV or more lies 0.28 eV higher.", "Some polarisation reaches 1 per μm at 2.26 eV, and at 3.02 eV all of them do, a spread of 0.76 eV. By axis, it is first reached at 2.26 eV across c and 3.02 eV along c.", "Up to 9 eV, the mean ε₂, smoothed by 0.1 eV, has peaks of 8.8 at 5.1 eV, 5.4 at 6.6 eV and 4.3 at 8.0 eV.", "Light of 589 nm lies above the direct gap, so the index there is the real part of a complex one, which we haven't tested and which can change fast with the wavelength. The mean index rises by 0.1595 from 656 to 486 nm, for an Abbe number of 9.5, which doesn't count, since the crystal absorbs at or near those wavelengths.", "Sunlight (AM1.5G) offers 16.1 mA/cm² above the band gap of 1.93 eV, of which a film 500 nm thick on a mirror, with no reflection at its front, absorbs 10.0. With only the radiative loss of a perfect absorber with that gap, a film's efficiency would be 14.9%.", "The remaining notes are on the crystal's structure and ground state.", "The crystal lies 112 meV per atom above another structure of this formula, a measured one (COD 4313275) in space group P6_3/m."]}, "run_times": {"this_property": ["HSE06 single point with band energies (7 atoms, 112 k-points, bands at 4 k-points): 33 s on 16 vCPUs (Intel Xeon).", "r²SCAN single point with independent-particle optics (7 atoms, 128 k-points, 72 bands, k·p interpolation between the k-points): 37 s on 4 vCPUs (Intel Xeon).", "r²SCAN single point with independent-particle optics (7 atoms, 128 k-points, 1 k-point for the optics, 26 empty bands): 14 s on 4 vCPUs (Intel Xeon).", "Together these used 12 vCPU-minutes."]}}